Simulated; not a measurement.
{"property": "core-level binding energies and their shifts (XPS)", "surface": "bare cubic TaN(100), distorted", "species": "CF4 (carbon tetrafluoride), after a reaction on the surface. It is split into CF2 (bonded to the surface's Ta) and 2 × F (bonded to the surface's Ta). Within the adsorbate 2 C–F bonds opened.", "structure_from": "r²SCAN+rVV10 in our DFT code relaxed it, after a search with a learned potential. That search was for the whole adsorbate and met this product on the way, so other products may lie lower, and the barrier to it wasn't calculated. In that functional it lies at -4.44 eV from the clean slab and the free adsorbate.", "series": ["Core levels of the products of the adsorption of the fluoromethanes on bare cubic TaN(100), distorted, changing the number of F", "Core levels of the products of the adsorption of the fluorocarbons on bare cubic TaN(100), distorted, changing the carbon frame", "Core levels of the products of the adsorption of CFx on bare cubic TaN(100), distorted, changing the number of F", "Core levels of the products of the adsorption of compounds of C on bare cubic TaN(100), distorted, changing the ligands", "Core levels of the products of the adsorption of the compounds MF4 on bare cubic TaN(100), distorted, changing the central atom M"], "slab": "The slab was cut from the bulk crystal, with 3 atomic layers. The lowest is held at the bulk's places. The best arrangements from annealing with the learned potential PET-MAD-S were at most 0.01 eV lower in DFT. Here its cell has 48 Ta, 48 N, C and 4 F in all, on 1.54 nm², which makes 0.65 of the added species per nm². Real cubic TaN has vacancies. This perfect, thin slab distorts, which lifts one top N in four and lowers the energy by about 0.17 eV for each top Ta. That pattern is this cell's, not a measured one, and an adsorbate can change it. The clean face is metastable, as a rearranged form of a slab of 64 atoms lies about 0.9 eV lower in r²SCAN+rVV10.", "definition": "A binding energy is the energy that takes one electron out of that atom's core shell, with the other electrons relaxed and the nuclei held, as in the main line of an X-ray photoelectron spectrum (XPS). It counts from the Fermi level. For a shift from a gas, the clean face's work function is added. A shift is this line less the other, so that a positive one is a higher binding energy. Its initial-state part is the change in the depth of the shell's Kohn–Sham level without a hole, and its final-state part is the rest, which is negative where the hole is better screened. Satellites, multiplets and vibrations are left out.", "method": "Plane-wave PAW DFT in VASP 6.6.1, in r²SCAN, RPBE and PBEsol, all on that one structure, with a cutoff of 450 eV, real-space projectors, Gaussian smearing of 0.15 eV, a Γ-centred 3×3 mesh, and the Coulomb kernel cut off across the vacuum. The PAW files are Ta_pv, N_GW, C and F. Each energy is the difference of two self-consistent total energies, with and without the hole (ΔSCF). The hole is spherical and has no spin, and the rest of the core is frozen. The runs have no spin. The electron goes to the Fermi level. Our own classical correction, for a charge and its mirror image with the calculated dipole, takes out the repulsion of the hole's periodic images. Charges are Bader's, from critic2, and count the hole's own. They're only a rough guide to a shift, since a hole makes its atom's basin swell, and the border between two atoms of one element moves easily. So a species' gain of Bader electrons overstates what the hole draws from the slab, most of all where its atom is bonded to the surface. A bond here is a distance within about 0.4 Å of the sum of two covalent radii.", "scale": "The calculation gives only differences, so each functional is made to match one measured line of each element, which no shift depends on: F 1s at 694.31 eV in HF gas (as given by Beach, 1985); C 1s at 290.84 eV in CH4 gas (as given by Wang and Chong, 2025); Ta 4f7/2 at 21.6 eV from the Fermi level in tantalum (as given by the X-Ray Data Booklet); N 1s at 405.52 eV in NH3 gas (as given by Jana and Herbert, 2023).", "known_errors": "Our lab check was on faces of metals, clean and with atoms or small molecules. r²SCAN missed 19 measured shifts of the substrate's own top atoms by 0.07 eV on average, or 20% of their mean size (RPBE by 0.06 eV and PBEsol by 0.06 eV), and by 0.1 at most, and had the right sign in 15 of the 15 of 0.2 eV or more. It missed 34 binding energies by 0.20 eV on average, or 0.05% (RPBE by 0.26 eV and PBEsol by 0.27 eV), and by 0.7 at most. In a change of those from one species or surface to another it missed by 0.29 eV, or 23% of the changes' mean size. That met our own marks. It had no case like this one, with such a species on this sort of substrate, so these values' errors may be larger. The scale of Ta is set in a metallic crystal, and carries over to other materials less well. On such scales r²SCAN's binding energies of gases were off from measurements by -0.1 to +0.1 eV for Sn, -1.2 to -0.3 eV for Ti, -1.1 to -0.3 eV for Cr, +0.3 to +0.4 eV for Fe and +0.2 to +0.9 eV for Co (at most 0.3%), and no other element was tested. A distance between such a line and another element's has that error too, and shifts between like compounds should be surer. On the molecules by which we chose the PAW files, r²SCAN's shifts differed on average from those of all-electron PySCF, whose whole core relaxes, by 0.03 eV for F (3%; 8 molecules; 0.01 eV in the final-state part alone), 0.05 eV for C (1%; 10 molecules; 0.03 eV in the final-state part alone), 0.19 eV for Ta (6%; 3 molecules; 0.07 eV in the final-state part alone) and 0.04 eV for N (1%; 8 molecules; 0.02 eV in the final-state part alone). In tests on Al, Cu or Ru, a line moved by 0.02 eV on average and 0.07 at most with the holes twice as far apart, at the same coverage (6 holes, in PBEsol); by 0.01 eV on average and 0.02 at most with a finer k-mesh (6 holes, in PBEsol); by 0.04 eV on average and 0.14 at most with a cutoff of 600 eV and exact projectors (6 holes, in r²SCAN). At the top of a tall species the holes' distance moved one by 0.11 eV. No thicker slab of a metal was tested. No shift of a surface species from a free molecule was checked against measurements, and such a one also has the error of the face's vacuum level. The lines are for this coverage, and include the field of the species in the other cells. In three PBEsol tests outside metals, a quarter of the coverage moved a line by 0.14 to 0.37 eV, or 14 to 27% of the species' change to the vacuum level. A line also depends on its structure: bonds 0.02 Å shorter moved one molecule's Hf 4f by 0.22 eV.", "substrate": {"about": "Its own lines are of a hole in a supercell of 128 atoms of the bulk crystal, at the slab's calculated lattice. The scales' crystals have lattices of their own, so even a pure metal's line can differ a little from the one that sets its scale.", "doubt": "Ta's levels in the clean slab's middle lie 0.8 eV higher than the bulk's, from the Fermi level in r²SCAN. So the slab is probably too thin, or too distorted, and its lines and shifts may be off by as much.", "binding_energy_eV": {"Ta 4f7/2": {"r²SCAN": 24.02, "RPBE": 23.92, "PBEsol": 23.89}, "N 1s": {"r²SCAN": 398.42, "RPBE": 398.45, "PBEsol": 398.64}}, "clean_face's_work_function_eV": {"r²SCAN": 3.28, "RPBE": 3.18, "PBEsol": 3.49}, "work_function_with_the_species_in_r²SCAN_eV": 4.0}, "lines": [{"line": "F 1s", "atom": "F1", "which_is": "F, bonded to Ta of the surface", "atoms_like_it_with_itself": 2, "bond_lengths_ang": {"surface Ta": [1.91]}, "height_over_the_clean_face's_outermost_heavy_atom_ang": 1.4, "binding_energy_eV": {"r²SCAN": 684.29, "RPBE": 684.25, "PBEsol": 684.27}, "shifts": [{"from": "free CF4's F bonded to C", "eV": {"r²SCAN": -7.82, "RPBE": -7.72, "PBEsol": -7.57}, "initial-state_part_in_r²SCAN_eV": -3.75, "final-state_part_in_r²SCAN_eV": -4.07}], "in_r²SCAN": {"bader_charge_without_and_with_the_hole_e": [-0.69, 0.0], "species'_gain_of_bader_electrons_with_the_hole": 0.41, "correction_for_the_hole's_images_already_included_eV": -0.01}}, {"line": "C 1s", "atom": "C2", "which_is": "C in CF2, bonded to 2 F, and to Ta of the surface", "atoms_like_it_with_itself": 1, "bond_lengths_ang": {"F": [1.32, 1.33], "surface Ta": [2.09]}, "height_over_the_clean_face's_outermost_heavy_atom_ang": 1.6, "binding_energy_eV": {"r²SCAN": 286.04, "RPBE": 286.02, "PBEsol": 286.28}, "shifts": [{"from": "free CF4's C bonded to 4 F", "eV": {"r²SCAN": -12.4, "RPBE": -12.02, "PBEsol": -11.63}, "initial-state_part_in_r²SCAN_eV": -5.83, "final-state_part_in_r²SCAN_eV": -6.57}], "in_r²SCAN": {"bader_charge_without_and_with_the_hole_e": [0.95, 0.28], "species'_gain_of_bader_electrons_with_the_hole": 1.13, "correction_for_the_hole's_images_already_included_eV": 0.0}}, {"line": "F 1s", "atom": "F3", "which_is": "F in CF2, bonded to C", "atoms_like_it_with_itself": 2, "bond_lengths_ang": {"C": [1.32]}, "height_over_the_clean_face's_outermost_heavy_atom_ang": 2.5, "binding_energy_eV": {"r²SCAN": 686.73, "RPBE": 686.74, "PBEsol": 686.8}, "shifts": [{"from": "free CF4's F bonded to C", "eV": {"r²SCAN": -5.38, "RPBE": -5.24, "PBEsol": -5.05}, "initial-state_part_in_r²SCAN_eV": -1.26, "final-state_part_in_r²SCAN_eV": -4.12}], "in_r²SCAN": {"bader_charge_without_and_with_the_hole_e": [-0.67, 0.02], "species'_gain_of_bader_electrons_with_the_hole": 0.81, "correction_for_the_hole's_images_already_included_eV": -0.02}}, {"line": "Ta 4f7/2", "atom": "Ta4", "which_is": "surface Ta bonded to 5 N, and to F of the species", "atoms_like_it_with_itself": 2, "bond_lengths_ang": {"N": [2.19, 2.19, 2.22, 2.31, 2.34], "species F": [1.91]}, "height_over_the_clean_face's_outermost_heavy_atom_ang": -0.5, "binding_energy_eV": {"r²SCAN": 24.37, "RPBE": 24.17, "PBEsol": 24.12}, "shifts": [{"from": "the substrate's own line", "eV": {"r²SCAN": 0.35, "RPBE": 0.26, "PBEsol": 0.23}, "initial-state_part_in_r²SCAN_eV": 0.13, "final-state_part_in_r²SCAN_eV": 0.22}], "in_r²SCAN": {"bader_charge_without_and_with_the_hole_e": [2.17, 1.69], "range_of_the_like_atoms'_initial-state_shifts_from_this_one_eV": [0.0, 0.07], "correction_for_the_hole's_images_already_included_eV": 0.0}}, {"line": "Ta 4f7/2", "atom": "Ta5", "which_is": "surface Ta bonded to 5 N, and to C of the species", "atoms_like_it_with_itself": 1, "bond_lengths_ang": {"N": [2.2, 2.26, 2.27, 2.27, 2.37], "species C": [2.09]}, "height_over_the_clean_face's_outermost_heavy_atom_ang": -0.5, "binding_energy_eV": {"r²SCAN": 23.45, "RPBE": 23.32, "PBEsol": 23.29}, "shifts": [{"from": "the substrate's own line", "eV": {"r²SCAN": -0.57, "RPBE": -0.59, "PBEsol": -0.6}, "initial-state_part_in_r²SCAN_eV": -0.77, "final-state_part_in_r²SCAN_eV": 0.2}], "in_r²SCAN": {"bader_charge_without_and_with_the_hole_e": [1.87, 1.39], "correction_for_the_hole's_images_already_included_eV": 0.0}}], "agreement_of_the_functionals": {"shifts_whose_sign_they_agree_on": 5, "shifts_whose_sign_they_disagree_on": 0, "their_mean_span": "0.30 eV, or 6% of the shifts' mean size"}, "clean_face's_top_atoms'_binding_energies_in_r²SCAN_eV": ["Ta bonded to 5 N, 0.7 Å deep: 23.85"], "structure": {"about": "In Å, with z along the outward normal. The atoms with lines are numbered, and the rest of the species and the slab's nearest atoms follow.", "cell_ang": [[12.409, 0.0, 0.0], [0.0, 12.409, 0.0], [0.0, 0.0, 18.0]], "atoms": ["F1 0.00 0.00 0.00", "C2 -0.13 3.35 0.16", "F3 0.78 3.67 1.06", "Ta4 0.16 -0.02 -1.90", "Ta5 0.06 3.27 -1.92", "F -1.26 3.11 0.82", "F -0.06 6.29 0.00", "Ta 0.11 6.19 -1.90", "N 1.72 -1.52 -1.63", "N 1.62 1.62 -1.86", "N 1.72 4.69 -1.66", "N -1.52 -1.48 -2.02", "N -1.51 1.62 -1.97", "N -1.62 4.78 -2.03", "N 0.06 0.26 -4.19", "N 0.21 3.06 -4.28", "Ta 0.14 -2.89 -2.12", "N 1.57 7.85 -1.83", "Ta 1.50 4.74 -3.98", "Ta 1.47 -1.47 -4.06", "Ta 3.07 0.05 -2.12", "N -1.53 7.85 -2.00", "Ta -1.41 4.60 -4.18", "Ta 3.11 3.17 -2.14", "Ta -1.32 -1.47 -4.23", "Ta -1.53 1.77 -4.18", "Ta 1.80 1.61 -4.14", "Ta -3.19 3.09 -2.08", "Ta -3.16 0.21 -2.10"]}, "run_times": ["the ground state of a slab in VASP, in PBEsol and then RPBE and then r²SCAN (101 atoms): 1,300 s on 16 vCPUs (AMD EPYC).", "a core hole of a slab in VASP, in PBEsol and then RPBE and then r²SCAN, 5 runs (101 atoms): 2,082 to 3,158 s each on 16 vCPUs (Intel Xeon)."]}